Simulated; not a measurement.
{"formula": "SrCu2O4", "space_group": "I4_1/a", "property": "point defect", "of": {"defect": "O vacancy"}, "method": {"name": "DD-RSH-CAM supercell at one k-point, with the atoms held where r²SCAN left them after a search in PBEsol, and corrected for its size", "program": "VASP 6.6.1, with our DFT code for the band gap and the permittivities, and pydefect 0.10.1 for the correction", "known_error": "Seven anion vacancies' levels were 0.2 eV from measured ones on average."}, "notes": ["Charges from +2 to 0 were calculated, in a supercell of 70 atoms whose images lie 9.5 Å apart. There, at one mean-value k-point, away from Γ, VASP relaxed seven defect structures with PBEsol, and then, with r²SCAN, the best at each charge that the defect held. A relaxation stops, often at its first step in the second functional, once it is predicted to gain under 4 meV more in the first or 8 meV in the second, and that gain is counted. One that runs out of steps may have up to 50 meV left. The size correction (after Kumagai and Oba) uses a static permittivity of 9.6 to 14.7 by axis.", "Each charge's spin was chosen at a k-point that splits degenerate levels, and in PBEsol unless another came close there, so a higher one may be the true one.", "The remaining notes are on the crystal's structure and ground state.", "In our tests on oxides and fluorides of Cu or Ag that is beyond divalent, the gap in r²SCAN was typically 45 to 65% narrower than HSE06's, which may itself be too wide."], "caution": "Some of these results are doubtful; see the notes after them.", "values": {"host_band_gap_eV": 3.09, "stable_charges": null, "transition_levels": [{"charges": "+1/0", "above_valence_band_eV": null, "below_conduction_band_eV": null}]}, "structure": {"origin_choice": 2, "cell": {"a": 5.954, "c": 9.464}, "sites": [["Sr", "4a", 0, 0.25, 0.125], ["Cu", "8d", 0, 0, 0.5], ["O", "16f", 0.1426, 0.0103, 0.3283]], "relaxed_in": "r²SCAN", "starting_structure": "a calculated one, made by putting other elements into a structure from the Materials Project or the Crystallography Open Database and relaxing it with the learned potential PET-OMat"}, "ground_state": {"method": "r²SCAN", "program": "our DFT code", "energy_above_hull_meV_per_atom": 0, "magnetic_order": "none"}, "notes_on_the_results": {"notes": ["VASP then ran DD-RSH-CAM on three of the defect's structures and on the perfect cell, with the atoms held. Those are the states that were stable in r²SCAN or might become so, and the hybrid hasn't tested any other charge. The valence-band top is the perfect cell's highest level, moved by r²SCAN's step from its k-point to the true top, and the gap of 3.1 eV is DD-RSH-CAM's by our DFT code. DD-RSH-CAM's share of exact exchange falls from 100% at short range to 13% at long range, which is the inverse of the crystal's electronic permittivity, and is half way between at 0.4 Å. In our tests DD-RSH-CAM gives Cu₂O its measured gap, but makes those of CuCl, CuBr and CuI 0.5 to 0.8 eV too wide.", "As the Fermi level rises through the gap, the defect's charge seems to go from +1 to 0. (+1/0) isn't settled, and came out 1.13 eV above the valence-band top and 1.96 eV below the conduction-band bottom. No negative state was found to be stable in the gap.", "Counting from the valence-band top, the study from r²SCAN's energies, in HSE06's gap of 2.3 eV, has (+2/+1) at 0.70 eV; (+1/0) at 1.56 eV. That puts (+2/+1) 1.61 eV and (+1/0) 0.75 eV below HSE06's conduction-band bottom.", "At a charge of +1, with one unpaired electron, its 2 nearest Cu (at first 1.83 Å away) move about 0.05 Å outwards. At a charge of 0, with two unpaired electrons, its 2 nearest Cu (at first 1.83 Å away) move about 0.05 Å outwards.", "At a charge of +1, DD-RSH-CAM leaves a force of 1.6 eV/Å, net of any in the perfect cell, on an atom, so that state might gain up to some tenths of an eV by relaxing.", "At a charge of +1 and 0 the host's own atoms have taken moments in the hybrid, which the runs without spin lack. That can make it far too stable, so these levels and energies can't be trusted. No run was made at a negative charge, since the search stops where PBEsol shows no level of the defect's own for more electrons, so such a state isn't ruled out."]}, "run_times": {"this_property": ["Our DFT code, r²SCAN DFPT permittivity and Born charges with their ground state (14 atoms, 128 k-points, further k-points of its own for the field's response): 12 s on 16 vCPUs (AMD EPYC).", "Our DFT code, RPA@r²SCAN dielectric matrix at one q-point with its ground state (14 atoms, 4 k-points, 700 empty bands, 150 eV screening cutoff): 9 s on 16 vCPUs (AMD EPYC).", "Our DFT code, DD-RSH-CAM single point (14 atoms, 5×5×5 k-mesh): 88 s on 16 vCPUs (Intel Xeon).", "Our DFT code, DD-RSH-CAM's screened stand-in single point with band energies (14 atoms, 5×5×5 k-mesh, bands at 1 k-point): 1.7 min on 16 vCPUs (Intel Xeon).", "Our DFT code, r²SCAN single point (14 atoms, 4×4×4 k-mesh): 5 s on 4 vCPUs (Intel Xeon 6975P-C).", "Our DFT code, HSE06 single point with band energies (14 atoms, 5×5×5 k-mesh, bands at 1 k-point): 53 s on 16 vCPUs (Intel Xeon).", "Our DFT code, r²SCAN single point with band energies (14 atoms, 5×5×5 k-mesh, bands at 4 k-points): 5 s on 4 vCPUs (AMD EPYC).", "Our DFT code, r²SCAN DFPT Γ-point phonons, permittivity and Born charges with their ground state (14 atoms, 128 k-points, further k-points of its own for the field's response): 48 s on 16 vCPUs (Intel Xeon).", "pydefect, finite-size charge corrections, 7 runs: 2 to 3 s each on 4 vCPUs (AMD EPYC), summing to 15 s.", "Its runs, timed or not, include those on the perfect crystal, and the semilocal search for the defect's structures."]}}